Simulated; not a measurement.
{"formula": "TiNbZn", "space_group": "P4/nmm", "property": "Bader charges", "method": {"name": "r²SCAN, with Bader's analysis of the density", "program": "our DFT code", "known_error": "In our tests on over 100 crystals, our DFT code's and VASP's mean charges of an element differed by 0.01 e in the median, and by about 0.3 e at most, in perchlorates, where our DFT code's match a calculation with all the electrons."}, "notes": ["A Bader charge is not an oxidation state: in a salt it's usually smaller, and in an alloy it also counts how the atoms share the space.", "Our own script averages the atoms' charges, and gives any maximum of the density on a bond between two like atoms of a non-metal or metalloid to those atoms.", "Electrons between the atoms, as in an electride, count as an atom's unless the density has a maximum there."], "values": {"mean_charges_e": {"Ti": 0.9, "Nb": -0.31, "Zn": -0.59}, "mean_basin_volumes_Å3": {"Ti": 12.5, "Nb": 19.2, "Zn": 17.7}}, "structure": {"origin_choice": 2, "cell": {"a": 3.273, "c": 9.224}, "sites": [["Ti", "2c", 0.25, 0.25, 0.2447], ["Nb", "2c", 0.25, 0.25, 0.5877], ["Zn", "2c", 0.25, 0.25, 0.9242]], "relaxed_in": "r²SCAN", "starting_structure": "a calculated one from the Alexandria database"}, "ground_state": {"method": "r²SCAN", "program": "our DFT code", "energy_above_hull_meV_per_atom": 98, "magnetic_order": "none"}, "run_times": {"this_property": ["Our DFT code, r²SCAN single point with Bader charges (6 atoms, 864 k-points): 27 s on 4 vCPUs (Intel Xeon)."]}}